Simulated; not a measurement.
{"formula": "BaSrZnN2", "space_group": "I4mm", "property": "dielectric response", "method": {"name": "r²SCAN perturbation theory, at 0 K", "program": "dft", "known_error": "In our tests against measurements, in r²SCAN, electronic permittivities of main-group and closed-shell compounds were typically 4% too high (65 crystals), and static ones from 20 to 40 were 16% off (20, mostly measured at room temperature)."}, "notes": ["In our tests on crystals that have gaps under 1.5 eV and no Pb or Bi, the electronic permittivity was up to 40% off.", "The indices and the reflectance, at normal incidence, hold well below the gap and above the vibrations, and the polarisability is by Clausius and Mossotti's relation. A single permittivity is a mean over directions, and the single index and the reflectance follow from the mean electronic permittivity. The principal indices are listed lowest first, and the birefringence is their spread.", "Tensors have x along a and y in the plane of a and b, and a Born tensor is that of the atom at its site's listed position, with a row for each direction of the field. An element's sites are numbered in the structure's order.", "The listed frequencies are harmonic, at Γ and transverse, with each degenerate set given once. Stability away from Γ wasn't calculated.", "The static permittivity is for a cell that keeps its shape, so it leaves out any part from a piezoelectric strain."], "caution": "Some of these results are doubtful; see the notes after them.", "values": {"static_permittivity": 24.1, "electronic_permittivity": 6.06, "ionic_permittivity": 18.0, "refractive_index": 2.46, "principal_refractive_indices": [2.274, 2.274, 2.801], "birefringence": 0.527, "reflectance_below_the_gap": 0.178, "electronic_polarisability_Å3_per_formula_unit": 15.6, "static_permittivity_tensor": [[27.0, 0, 0], [0, 27.0, 0], [0, 0, 18.2]], "electronic_permittivity_tensor": [[5.17, 0, 0], [0, 5.17, 0], [0, 0, 7.85]], "born_charges_e": [{"site": "Ba", "mean": 2.78, "tensor": [[2.64, 0, 0], [0, 2.64, 0], [0, 0, 3.06]]}, {"site": "Sr", "mean": 2.58, "tensor": [[2.41, 0, 0], [0, 2.41, 0], [0, 0, 2.93]]}, {"site": "Zn", "mean": 0.62, "tensor": [[-0.28, 0, 0], [0, -0.28, 0], [0, 0, 2.41]]}, {"site": "N1", "mean": -3.09, "tensor": [[-2.61, 0, 0], [0, -2.61, 0], [0, 0, -4.05]]}, {"site": "N2", "mean": -2.89, "tensor": [[-2.16, 0, 0], [0, -2.16, 0], [0, 0, -4.36]]}], "infrared_active_frequencies_cm-1": [90, 95, 145, 149, 177, 235, 649, 668], "permittivity_that_each_adds": [10.2, 0.29, 0.09, 0.55, 2.56, 3.57, 0.41, 0.41], "other_optical_frequencies_cm-1": [], "highest_polar_longitudinal_frequency_cm-1": 761}, "structure": {"cell": {"a": 4.03, "c": 12.841}, "sites": [["Ba", "2a", 0, 0, 0], ["Sr", "2a", 0, 0, 0.3144], ["Zn", "2a", 0, 0, 0.6547], ["N", "2a", 0, 0, 0.5131], ["N", "2a", 0, 0, 0.7963]], "relaxed_in": "r²SCAN", "starting_structure": "a calculated one from the Open Quantum Materials Database"}, "ground_state": {"method": "r²SCAN", "program": "dft", "energy_above_hull_meV_per_atom": 33, "magnetic_order": "none"}, "notes_on_the_results": {"notes": ["The k-mesh may be coarse for the vibrations. It wasn't refined further, since a small error in their forces would change the static permittivity by under 4%.", "The least direct gap is only 1.05 eV in r²SCAN, whose gaps are usually too narrow, so the electronic permittivity and the figures that grow with it may be too large. In our tests r²SCAN's ε∞ was 7% above measurement in GaAs, but 29% in Cu₂O, whose band edge has d states.", "Of the 18.0 that the ions add to the mean permittivity, 10.2 comes from the vibration at 90 cm⁻¹ (kinetic energy 36% N, 33% Sr and 30% Zn), 3.57 from that at 235 cm⁻¹ (79% N and 21% Zn) and 2.56 from that at 177 cm⁻¹ (47% Zn, 28% Sr and 19% N). The polar vibrations' mean frequency, weighted by what each adds and taken over inverse squares, is 111 cm⁻¹.", "The lowest optical vibration's kinetic energy is 36% N, 33% Sr and 30% Zn, and the highest one's 87% N and 13% Zn.", "The remaining notes are on the crystal's structure and ground state.", "At its size, the gap in r²SCAN is typically 20 to 40% too narrow, by our tests, and can be under half the real one."]}, "run_times": {"this_property": ["r²SCAN DFPT Γ-point phonons, permittivity and Born charges with their ground state (5 atoms, 243 k-points, further k-points of its own for the field's response): 18 s on 16 vCPUs (Intel Xeon)."]}}